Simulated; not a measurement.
{"material": "amorphous SiO₂/largely crystalline HfO₂ with an oxide layer of 75% Ta and 25% Be", "family": "dipole layers between amorphous silica and largely crystalline hafnia", "design": {"dopant": "Ta", "codopant": "Be", "share": 25}, "added_cations_1e14_per_cm2": {"Be": 1.81, "Ta": 5.44}, "method": "Learned potentials made this structure. NEP89 quenched the two films, and PET-MAD relaxed them, and then, with every mass set to 25 u, melted the middle of the stack at 5000 K, held it at 3200 K for 4.5 ps, cooled it to 1400 K in 9 ps and then to 100 K, and relaxed it. r²SCAN at 500 eV (PAW, Γ point, dipole correction) then relaxed it for up to 12 steps, towards 0.12 eV/Å. Atoms tagged 0 stayed where the potentials put them, and those tagged 2 moved as one body. The undoped stacks' and crystalline oxides' values were calculated beforehand in the DFT code, with the same PAW files. A threshold shift is the vacuum step of a blank, which is the same stack with a layer of HfO₂, less this stack's.", "check_against_measurements": "This method missed its check: for six elements, differences between mean shifts were 0.32 V off, where 0.25 was allowed and predicting no change gives 0.44. That supports a large change's direction, and not its size. The other quantities are unchecked. No measured shift was compared for Be.", "limits": "There is no silicon channel, gate metal or fixed charge, and the layer was put at the interface by hand. The potentials have no explicit long-range electrostatics. PET-MAD's energies favour large dipoles more than r²SCAN's do, so it probably exaggerates differences between layers. The slab's free faces can set its gap. The melt's height is fixed by an assumed volume for each oxide, which the added thickness mostly repeats.", "note": "This is one small glass. Its step scatters from glass to glass by 0.6 to 1.2 V, depending on the layer, so only the mean of many is a prediction. A state's shares are as the DFT code divides it among the atoms, and another division would give other shares.", "zero_of_the_shifts": "The blank only adds HfO₂ to HfO₂, which should shift nothing, yet its vacuum step lies 0.26 ± 0.05 V from that of the stack with no layer, for an unknown cause. So the zero of these shifts is unsure by about that much, and those from the blank were mostly more negative than the measured ones. This layer's mean shift is negative from the blank and positive from the stack with no layer, so the calculation doesn't show which way it moves a threshold.", "threshold_shift_of_all_cells_V": {"mean": -0.051, "standard_error": 0.069, "cells": 128, "mean_from_the_stack_with_no_layer": 0.214}, "r2SCAN": {"vacuum_step_hafnia_less_silica_eV": -1.26, "slab_gap_eV": 4.014, "highest_filled_state_shares": {"O": 0.95, "Si": 0.0, "Hf": 0.05, "Ta": 0.0, "Be": 0.0}, "lowest_empty_state_shares": {"O": 0.36, "Si": 0.02, "Hf": 0.02, "Ta": 0.6, "Be": 0.0}, "threshold_shift_V": -0.035, "largest_force_left_eV_per_angstrom": 0.22, "dopants": {"Be": {"effective_coordination_number": 3.39, "oxygen_bond_angstrom": 1.625, "share_of_its_oxygens_on_Si": 0.29, "share_of_its_oxygens_on_Hf": 0.71}, "Ta": {"effective_coordination_number": 4.72, "oxygen_bond_angstrom": 1.917, "share_of_its_oxygens_on_Si": 0.48, "share_of_its_oxygens_on_Hf": 0.4}}, "Si_O_Si_bridges": 41, "oxygens_on_one_Si": 14, "O_O_bonds": 0}, "structure_from_the_learned_potentials": {"cell_angstrom": [10.5, 10.5, 29.0], "elements": "O O Si O O O O Si O O O Si O O O Si O Si Si O O O O O O O Si O Si Si O O O Si O O Si O Si O Si O O O O Si O O Si O Si O O O O Si O O Si O O Si Si O O Si Si O Si Si O O O O Hf O O O O O O O O O Hf Hf O Hf Hf O O Hf O Hf O O O Hf O Hf Hf O O O O O O Hf Hf O O O Hf Hf O O Hf O Hf O O Hf O O O Hf O O O O Hf Hf O Hf O O O Hf O O O O Hf Hf O O O Ta Ta O Ta Be O O Be O O O O O O O Ta O Ta O O Ta O", "tags": "1000100110000110010010110010011010101111100110011111001110000100111100112212111222122212111221121121212122212211121212112222122111122211211121211111111111111111111111111", "positions_angstrom": [[6.308, 9.003, 9.849], [10.329, 9.98, 5.396], [3.38, 1.358, 6.099], [6.757, 5.049, 8.293], [0.903, 9.415, 9.799], [6.169, 8.656, 5.596], [4.841, 9.188, 7.778], [2.152, 9.634, 10.821], [5.343, 7.652, 15.649], [3.032, 5.545, 5.171], [8.821, 7.913, 5.472], [7.364, 7.682, 6.139], [7.902, 3.769, 6.324], [8.381, 7.495, 10.383], [0.733, 2.368, 10.416], [0.332, 0.782, 6.214], [10.494, 8.426, 7.504], [4.258, 2.074, 9.061], [10.331, 9.633, 8.594], [9.469, 2.91, 8.32], [9.348, 4.001, 10.772], [4.723, 3.605, 8.92], [5.245, 5.708, 10.582], [5.351, 0.886, 9.318], [10.488, 4.592, 6.616], [1.016, 7.548, 5.205], [10.324, 3.446, 9.628], [3.54, 8.05, 5.833], [9.413, 3.357, 6.76], [6.35, 7.985, 14.468], [7.759, 3.394, 12.872], [0.295, 0.471, 7.818], [10.208, 3.728, 13.315], [10.304, 8.426, 5.874], [6.287, 9.56, 14.101], [1.853, 0.997, 5.779], [1.557, 7.075, 12.332], [5.191, 4.1, 12.753], [2.052, 2.05, 11.308], [6.006, 1.608, 12.401], [10.413, 4.125, 14.896], [9.912, 2.078, 5.892], [6.963, 6.157, 5.836], [6.621, 3.523, 10.563], [0.821, 4.623, 9.084], [3.625, 4.202, 5.937], [1.872, 6.428, 7.336], [1.135, 7.042, 13.966], [7.716, 8.46, 9.241], [3.608, 9.549, 10.077], [5.845, 4.565, 9.576], [10.006, 3.187, 16.126], [3.558, 1.579, 7.706], [3.666, 2.724, 5.248], [3.312, 2.169, 10.336], [5.005, 9.789, 9.27], [1.954, 0.487, 11.675], [4.324, 0.111, 5.632], [2.386, 6.914, 5.853], [5.187, 4.408, 6.305], [7.48, 7.823, 7.739], [9.193, 7.118, 11.74], [4.714, 9.126, 6.177], [2.556, 3.998, 7.161], [6.6, 5.336, 15.968], [9.019, 4.232, 12.335], [6.376, 3.153, 12.108], [2.362, 2.933, 12.64], [6.7, 4.818, 6.682], [1.29, 4.928, 7.572], [8.556, 5.786, 12.397], [8.795, 9.682, 9.088], [6.327, 5.686, 23.765], [1.077, 8.44, 22.004], [4.573, 5.782, 16.228], [1.069, 5.713, 21.813], [2.599, 6.936, 19.318], [9.893, 1.776, 19.839], [2.602, 1.848, 19.635], [4.581, 8.442, 21.992], [4.58, 0.467, 21.807], [6.328, 0.436, 23.76], [8.567, 4.838, 17.875], [2.825, 5.688, 23.759], [9.83, 9.56, 22.302], [8.076, 1.723, 23.397], [2.938, 4.505, 20.19], [8.076, 6.972, 23.394], [1.058, 0.421, 19.645], [2.79, 9.865, 20.175], [0.596, 1.25, 17.72], [4.577, 1.725, 23.391], [4.576, 3.191, 22.002], [4.428, 0.657, 19.632], [6.26, 1.808, 20.032], [9.827, 8.125, 23.829], [4.762, 7.126, 18.005], [8.063, 0.773, 19.72], [6.325, 8.128, 23.816], [4.602, 5.845, 19.627], [4.577, 6.977, 23.386], [7.893, 9.808, 18.267], [6.325, 2.878, 23.826], [3.959, 1.345, 14.373], [1.073, 3.188, 22.001], [9.824, 5.683, 23.765], [8.083, 8.437, 22.004], [9.599, 8.647, 18.142], [9.822, 4.307, 22.294], [9.824, 2.876, 23.822], [6.427, 4.524, 20.018], [9.717, 4.554, 20.176], [6.248, 8.559, 18.621], [2.824, 4.308, 22.294], [9.778, 9.733, 20.053], [2.83, 8.127, 23.815], [2.978, 8.292, 17.735], [9.83, 0.435, 23.773], [9.901, 3.024, 18.14], [9.98, 6.984, 19.378], [2.824, 2.877, 23.821], [2.83, 9.56, 22.29], [8.083, 0.462, 21.816], [4.578, 5.712, 21.809], [6.35, 7.053, 19.982], [1.075, 1.724, 23.393], [2.832, 0.436, 23.758], [4.79, 4.636, 18.032], [1.083, 9.267, 18.156], [6.259, 9.805, 20.195], [6.145, 3.049, 18.436], [6.327, 4.309, 22.296], [8.073, 3.184, 22.002], [1.074, 6.974, 23.393], [7.988, 2.225, 18.185], [1.506, 4.549, 14.942], [8.074, 5.712, 21.812], [1.047, 5.699, 19.73], [4.736, 1.825, 18.038], [4.54, 9.598, 18.238], [1.072, 0.465, 21.812], [2.682, 6.743, 16.389], [6.334, 9.56, 22.291], [8.138, 5.873, 19.678], [5.898, 7.134, 13.107], [6.651, 1.769, 15.328], [9.28, 8.24, 12.933], [2.815, 2.886, 14.532], [10.021, 8.283, 14.737], [9.364, 5.368, 15.008], [1.046, 0.112, 16.173], [2.384, 3.32, 19.296], [10.037, 7.281, 16.462], [0.671, 9.692, 14.407], [2.185, 6.135, 14.935], [2.778, 6.086, 11.905], [1.553, 1.744, 15.294], [7.848, 7.279, 17.929], [2.648, 9.747, 16.281], [9.746, 9.682, 16.275], [3.727, 5.944, 14.22], [0.255, 6.754, 11.425], [8.246, 6.044, 16.359], [7.892, 7.683, 15.059], [5.75, 0.878, 14.14], [1.19, 4.046, 18.53], [3.955, 3.845, 15.602], [4.598, 5.881, 12.483], [2.133, 8.524, 11.978]]}, "structure_after_r2SCAN": {"cell_angstrom": [10.5, 10.5, 29.0], "elements": "O O Si O O O O Si O O O Si O O O Si O Si Si O O O O O O O Si O Si Si O O O Si O O Si O Si O Si O O O O Si O O Si O Si O O O O Si O O Si O O Si Si O O Si Si O Si Si O O O O Hf O O O O O O O O O Hf Hf O Hf Hf O O Hf O Hf O O O Hf O Hf Hf O O O O O O Hf Hf O O O Hf Hf O O Hf O Hf O O Hf O O O Hf O O O O Hf Hf O Hf O O O Hf O O O O Hf Hf O O O Ta Ta O Ta Be O O Be O O O O O O O Ta O Ta O O Ta O", "tags": "1000100110000110010010110010011010101111100110011111001110000100111100112212111222122212111221121121212122212211121212112222122111122211211121211111111111111111111111111", "positions_angstrom": [[6.316, 9.004, 9.853], [10.329, 9.98, 5.396], [3.38, 1.358, 6.099], [6.757, 5.049, 8.293], [0.927, 9.39, 9.764], [6.169, 8.656, 5.596], [4.841, 9.188, 7.778], [2.162, 9.555, 10.8], [5.35, 7.541, 15.687], [3.032, 5.545, 5.171], [8.821, 7.913, 5.472], [7.364, 7.682, 6.139], [7.902, 3.769, 6.324], [8.286, 7.321, 10.23], [0.727, 2.291, 10.341], [0.332, 0.782, 6.214], [10.494, 8.426, 7.504], [4.29, 2.062, 9.04], [10.331, 9.633, 8.594], [9.469, 2.91, 8.32], [9.282, 3.906, 10.685], [4.723, 3.605, 8.92], [5.281, 5.708, 10.515], [5.38, 0.875, 9.3], [10.488, 4.592, 6.616], [1.016, 7.548, 5.205], [10.337, 3.411, 9.598], [3.54, 8.05, 5.833], [9.413, 3.357, 6.76], [6.22, 7.928, 14.393], [7.698, 3.387, 12.87], [0.295, 0.471, 7.818], [10.196, 3.391, 13.087], [10.304, 8.426, 5.874], [6.216, 9.552, 14.216], [1.853, 0.997, 5.779], [1.492, 6.919, 12.096], [5.122, 4.095, 12.656], [2.036, 1.951, 11.217], [5.965, 1.606, 12.563], [10.275, 3.708, 14.701], [9.912, 2.078, 5.892], [6.963, 6.157, 5.836], [6.586, 3.442, 10.557], [0.834, 4.596, 9.083], [3.625, 4.202, 5.937], [1.872, 6.428, 7.336], [0.957, 6.718, 13.671], [7.7, 8.442, 9.22], [3.632, 9.525, 10.085], [5.871, 4.532, 9.563], [9.795, 2.712, 15.833], [3.558, 1.579, 7.706], [3.666, 2.724, 5.248], [3.317, 2.083, 10.291], [5.016, 9.782, 9.268], [1.943, 0.406, 11.655], [4.324, 0.111, 5.632], [2.386, 6.914, 5.853], [5.187, 4.408, 6.305], [7.48, 7.823, 7.739], [9.169, 7.003, 11.534], [4.714, 9.126, 6.177], [2.556, 3.998, 7.161], [6.328, 5.136, 15.291], [8.999, 4.105, 12.253], [6.319, 3.126, 12.116], [2.361, 2.877, 12.51], [6.7, 4.818, 6.682], [1.29, 4.928, 7.572], [8.645, 5.688, 12.305], [8.809, 9.645, 9.135], [6.059, 5.028, 23.308], [0.809, 7.782, 21.547], [4.388, 5.617, 15.96], [0.801, 5.055, 21.356], [2.322, 6.373, 19.026], [9.609, 1.181, 19.522], [2.25, 1.255, 19.349], [4.313, 7.784, 21.536], [4.311, -0.191, 21.35], [6.059, -0.222, 23.303], [8.106, 4.298, 17.382], [2.556, 5.03, 23.302], [9.562, 8.902, 21.845], [7.807, 1.065, 22.94], [2.742, 3.885, 19.729], [7.808, 6.314, 22.938], [0.725, -0.129, 19.246], [2.536, 9.188, 19.619], [0.295, 0.787, 17.397], [4.309, 1.067, 22.934], [4.308, 2.533, 21.545], [4.119, 0.234, 19.209], [5.954, 1.191, 19.444], [9.559, 7.467, 23.372], [4.4, 6.747, 17.786], [7.761, 0.188, 19.285], [6.057, 7.47, 23.359], [4.364, 5.3, 19.253], [4.309, 6.319, 22.929], [7.639, 9.297, 17.764], [6.057, 2.219, 23.369], [3.826, 1.089, 14.24], [0.805, 2.53, 21.544], [9.556, 5.025, 23.308], [7.815, 7.779, 21.547], [9.33, 8.112, 17.75], [9.554, 3.649, 21.838], [9.555, 2.217, 23.365], [6.162, 3.897, 19.597], [9.427, 3.912, 19.661], [6.001, 8.055, 18.161], [2.555, 3.65, 21.838], [9.47, 9.115, 19.635], [2.562, 7.469, 23.359], [2.713, 8.008, 17.654], [9.562, -0.223, 23.316], [9.608, 2.51, 17.868], [9.717, 6.368, 18.917], [2.556, 2.218, 23.364], [2.562, 8.902, 21.834], [7.814, -0.197, 21.36], [4.31, 5.054, 21.352], [6.118, 6.47, 19.542], [0.807, 1.066, 22.936], [2.563, -0.222, 23.301], [4.8, 4.334, 17.551], [0.752, 8.766, 17.78], [6.099, 9.189, 19.781], [5.878, 2.529, 17.832], [6.059, 3.65, 21.839], [7.805, 2.526, 21.545], [0.806, 6.316, 22.936], [7.774, 1.666, 17.832], [1.331, 4.244, 14.834], [7.806, 5.053, 21.356], [0.806, 5.119, 19.276], [4.165, 1.625, 17.742], [4.391, 9.264, 17.835], [0.804, -0.193, 21.356], [2.455, 6.503, 16.141], [6.065, 8.902, 21.834], [7.823, 5.281, 19.226], [5.636, 7.22, 13.019], [6.172, 1.841, 15.676], [9.179, 8.173, 12.658], [2.647, 2.672, 14.376], [9.848, 7.997, 14.469], [9.163, 4.888, 14.727], [0.894, -0.225, 15.836], [2.185, 2.717, 18.829], [9.821, 6.845, 16.068], [0.646, 9.316, 14.144], [1.974, 5.916, 14.729], [2.707, 5.942, 11.629], [1.396, 1.437, 15.035], [7.601, 6.765, 17.538], [2.488, 9.497, 16.163], [9.53, 9.314, 15.892], [3.518, 5.83, 14.013], [0.219, 6.717, 11.119], [7.958, 5.622, 15.931], [7.757, 7.424, 14.738], [5.634, 0.858, 14.279], [0.986, 3.472, 18.093], [3.83, 3.662, 15.316], [4.485, 5.848, 12.339], [2.129, 8.383, 11.896]]}, "run_times": ["melt and quench of 2 cells with the learned potential PET-MAD, 64 runs (169 atoms): 2,091 to 5,476 s each on 4 vCPUs (AMD EPYC, Intel Xeon).", "r²SCAN relaxation, 128 runs (169 atoms): 141 to 1,250 s each on 16 vCPUs (AMD EPYC, Intel Xeon).", "HSE06 single point, 4 runs (169 atoms): 439 to 1,078 s each on 16 vCPUs (AMD EPYC, Intel Xeon)."]}